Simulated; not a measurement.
{"formula": "TaTe4", "space_group": "P4/mcc", "property": "phonon-limited electrical resistivity", "method": {"name": "An attempt at harmonic phonons and their coupling to the electrons by linear response in r²SCAN, without spin–orbit coupling", "program": "dft", "known_error": "In our tests, several metals that have been made had an imaginary phonon in PBEsol, and of the 48 that didn't, three had one in r²SCAN."}, "notes": ["The second relaxation and the linear response have no dispersion forces.", "The remaining notes are on the crystal's structure and ground state.", "A real form can lie above another if it is made at high pressure or temperature. DFT can also misrank two forms, as r²SCAN puts rutile above anatase, and hcp Co above bcc."], "structure": {"cell": {"a": 6.551, "c": 6.859}, "sites": [["Ta", "2a", 0, 0, 0.25], ["Te", "8m", 0.1419, 0.3243, 0]], "relaxed_in": "r²SCAN+rVV10", "starting_structure": "a calculated one from the Materials Project"}, "values": {"resistivity_300K_microohm_cm": null}, "ground_state": {"method": "r²SCAN+rVV10", "program": "dft", "energy_above_hull_meV_per_atom": 17, "magnetic_order": "none"}, "notes_on_the_results": {"notes": ["No value is given. In r²SCAN it has an imaginary harmonic phonon, of 5.9i meV at q = (0.5, 0, 0.5) in the reciprocal axes of the cell that is given. The crystal may distort, or be held by its atoms' own motion, or the functional may be wrong. Over the two modes of that frequency, Ta has 66% of the atoms' mean square displacement and Te 34%. That displacement is 80% along c and 20% in the plane of a and b. Of the mean square motion between Ta and its nearest neighbours (Te), 16% is along the bonds and the rest across them. The run stops at the first phonon past about 2.5i meV, so any that it hadn't reached may be more strongly imaginary. For the linear response, the crystal was first relaxed again in r²SCAN, where its volume is 2.8% larger. Spin–orbit coupling is left out, which may matter with Ta.", "The remaining notes are on the crystal's structure and ground state.", "The crystal lies 17 meV per atom above another structure of this formula, one from the Materials Project in space group P4/ncc."]}, "run_times": {"this_property": ["r²SCAN single point, 2 runs (10 atoms): 9 s (36 k-points) and 30 s (288 k-points) on 4 vCPUs (AMD EPYC).", "r²SCAN relaxation (10 atoms, 128 k-points, 6 steps): 10 s on 16 vCPUs (AMD EPYC).", "r²SCAN DFPT electron–phonon coupling with its ground state, Boltzmann resistivity and Eliashberg equations, stopped early after an imaginary phonon (10 atoms, 108 k-points, 4-point q-mesh): 10 min on 60 vCPUs (Intel Xeon).", "Together these used 10 vCPU-hours."]}}